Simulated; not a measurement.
{"formula": "CaAl2Cl8", "space_group": "I4_1/acd", "property": "band gap", "method": {"name": "HSE06, without phonons or spin–orbit coupling, but for the values that name the coupling", "program": "dft"}, "notes": ["Coordinates of k are in the reciprocal axes of the conventional cell.", "The remaining notes are on the crystal's structure and ground state.", "A real form can lie above another if it is made at high pressure or temperature. DFT can also misrank two forms, as r²SCAN puts rutile above anatase, and hcp Co above bcc."], "caution": "The crystal's structure or ground state is in some doubt; see the notes after the results.", "values": {"band_gap_eV": 6.93, "gap_type": "indirect, but nearly direct", "valence_top_at": "zone-boundary point k = (0, 0, 1)", "conduction_bottom_at": "Γ", "least_direct_gap_eV": 6.95, "least_direct_gap_at": "Γ", "band_gap_with_spin_orbit_eV": 6.92}, "structure": {"origin_choice": 2, "cell": {"a": 11.279, "c": 19.433}, "sites": [["Ca", "8a", 0, 0.25, 0.375], ["Al", "16e", 0.0248, 0, 0.25], ["Cl", "32g", 0.0866, 0.0288, 0.8386], ["Cl", "32g", 0.0913, 0.1228, 0.0066]], "relaxed_in": "r²SCAN+rVV10", "starting_structure": "a calculated one from the Materials Project"}, "ground_state": {"method": "r²SCAN+rVV10", "program": "dft", "energy_above_hull_meV_per_atom": 9, "band_gap_eV": 6.16, "magnetic_order": "none"}, "notes_on_the_results": {"notes": ["The gap with spin–orbit coupling is HSE06's, less the 0.01 eV that the coupling takes from the gap in r²SCAN on this structure.", "The remaining notes are on the crystal's structure and ground state.", "Another structure of this formula, one built by analogy with a form of SrAl₂Cl₈, in space group P2/c, lies 7 meV per atom below the crystal."], "on_the_method": {"known_error": "In our tests on 19 halides to which it gave over 6 eV, HSE06 was 2 eV narrower than the measured gap on average."}}, "run_times": {"this_property": ["HSE06 single point with band energies (44 atoms, 9 k-points, bands at 4 k-points): 36 s on 32 vCPUs (AMD EPYC).", "r²SCAN single point (44 atoms, 2×2×2 k-mesh): 15 s on 4 vCPUs (AMD EPYC).", "r²SCAN single point (44 atoms, 32 k-points): 11 s on 16 vCPUs (AMD EPYC).", "r²SCAN single point with band energies, 2 runs (44 atoms, 2×2×2 k-mesh): 18 s (bands at 12 k-points) and 30 s (bands at 31 k-points) on 16 vCPUs (AMD EPYC).", "r²SCAN+SOC single point with band energies (44 atoms, 2×2×2 k-mesh, with a search for the band edges over many further k-points): 29 s on 16 vCPUs (AMD EPYC).", "Together these used 44 vCPU-minutes.", "Of these, the runs added for a study of the band edges with spin–orbit coupling (methods run: r²SCAN, r²SCAN+SOC) used 24 vCPU-minutes.", "A calculation may also rest on runs that weren't added for it."]}}